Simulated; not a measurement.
{"formula": "Mn2CrGeSe6", "space_group": "R3", "property": "plasma frequency and Fermi velocity", "method": {"name": "r²SCAN", "program": "The DFT code and BoltzTraP2 26.3.1", "known_error": "In our tests on 28 metals, its plasma frequencies missed the measured ones by 13% in the median and were mostly too high, most of all in the magnets Fe and FeSn, at 1.7 and 2.6 times the measured."}, "notes": ["BoltzTraP2 interpolated the bands from 464 irreducible k-points. The sums over the Fermi surface are at 300 K, without spin–orbit coupling. The plasma frequency is Drude's, unscreened. All electrons are taken to have one mean free path λ, which isn't calculated. Correlations that make electrons heavier are left out.", "These are the figures of the magnetic order that is given, and can change much with that order.", "The remaining notes are on the crystal's structure and ground state.", "Without a U, r²SCAN can turn an insulating sulfide or selenide with moments into a metal, as r²SCAN did GaV₄S₈ in our tests, though most such metals had no gap in HSE06 either.", "r²SCAN can give a metal moments that are too large, or that the real one lacks, and can choose the wrong order."], "values": {"plasma_frequency_eV": 1.76, "rms_fermi_velocity_1e5_m_per_s": 3.19, "resistivity_times_mean_free_path_1e-16_ohm_m2": 52.6, "lowest_plasma_frequency_eV": 1.7, "highest_plasma_frequency_eV": 1.87, "resistivity_times_mean_free_path_along_best_axis_1e-16_ohm_m2": 46.0, "resistivity_times_mean_free_path_along_worst_axis_1e-16_ohm_m2": 56.7, "spin_polarisation_of_current_percent": 44}, "structure": {"cell": {"a": 6.499, "c": 17.429}, "sites": [["Mn", "3a", 0, 0, 0], ["Mn", "3a", 0, 0, 0.4942], ["Cr", "3a", 0, 0, 0.6869], ["Ge", "3a", 0, 0, 0.1939], ["Se", "9b", -0.0014, 0.6844, 0.0898], ["Se", "9b", 0.0229, 0.3757, 0.2588]], "relaxed_in": "r²SCAN", "starting_structure": "a calculated one from the Alexandria database"}, "ground_state": {"method": "r²SCAN", "program": "dft", "energy_above_hull_meV_per_atom": 108, "magnetic_order": "ferromagnetic"}, "notes_on_the_results": {"notes": ["The plasma frequency is 1.70 eV in the ab plane and 1.87 along c, with a root mean square of 1.76.", "The resistivity times λ is 56.7 × 10⁻¹⁶ Ω m² in the ab plane and 46.0 along c, with a harmonic mean of 52.6.", "The mean plasma frequency is 1.49 eV for the majority spin and 0.93 eV for the minority spin, which add in squares. In these sums the two spins have 0.18 and 0.06 states per eV and atom, with root-mean-square velocities of 3.15 and 3.32 × 10⁵ m/s. With one relaxation time, the current's spin polarisation is 44%, in favour of the majority spin."]}, "run_times": {"this_property": ["r²SCAN single point with band energies, 5 runs (10 atoms, 432 k-points, spin-polarised): from 36 s (bands at 60 k-points) to 85 s (bands at 320 k-points) on 16 vCPUs (AMD EPYC), summing to 5.1 min.", "BoltzTraP2, band interpolation and Boltzmann transport, 3 runs (10 atoms, 6 bands): from 4 s (60 irreducible k-points) to 5 s (464 irreducible k-points) on 4 vCPUs (AMD EPYC), summing to 13 s.", "Together these used 82 vCPU-minutes."]}}